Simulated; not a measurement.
{"formula": "ZrTiAl", "space_group": "Cmcm", "property": "plasma frequency and Fermi velocity", "method": {"name": "r²SCAN", "program": "The DFT code and BoltzTraP2 26.3.1", "known_error": "In our tests on 28 metals, its plasma frequencies missed the measured ones by 13% in the median and were mostly too high, most of all in the magnets Fe and FeSn, at 1.7 and 2.6 times the measured."}, "notes": ["BoltzTraP2 interpolated the bands from 1899 irreducible k-points. The sums over the Fermi surface are at 300 K, without spin–orbit coupling, averaged over magnetic domains. The plasma frequency is Drude's, unscreened. All electrons are taken to have one mean free path λ, which isn't calculated. Correlations that make electrons heavier are left out.", "These are the figures of the magnetic order that is given, and can change much with that order."], "caution": "The crystal's structure or ground state is in some doubt; see the notes after the results.", "values": {"plasma_frequency_eV": 2.13, "rms_fermi_velocity_1e5_m_per_s": 2.21, "resistivity_times_mean_free_path_1e-16_ohm_m2": 25.9, "lowest_plasma_frequency_eV": 1.64, "highest_plasma_frequency_eV": 2.4, "resistivity_times_mean_free_path_along_best_axis_1e-16_ohm_m2": 21.0, "resistivity_times_mean_free_path_along_worst_axis_1e-16_ohm_m2": 39.4}, "structure": {"cell": {"a": 3.822, "b": 13.583, "c": 4.323}, "sites": [["Zr", "4c", 0, 0.0819, 0.25], ["Ti", "4c", 0, 0.7518, 0.25], ["Al", "4c", 0, 0.4018, 0.25]], "relaxed_in": "r²SCAN", "starting_structure": "a calculated one from the Alexandria database"}, "ground_state": {"method": "r²SCAN", "program": "dft", "energy_above_hull_meV_per_atom": 57, "magnetic_order": "antiferromagnetic"}, "notes_on_the_results": {"notes": ["The plasma frequency is 2.40 eV along c, 2.28 along a and 1.64 along b, with a root mean square of 2.13. On their own k-mesh, these sums have 0.67 states per eV and atom at the Fermi level.", "The resistivity times λ is 21.0 × 10⁻¹⁶ Ω m² along c, 23.2 along a and 39.4 along b, with a harmonic mean of 25.9.", "The remaining notes are on the crystal's structure and ground state.", "Another structure of this formula, one from Alexandria in space group P6_3/mmc, lies 22 meV per atom below the crystal.", "DFT often gives a metal weak moments that the real one lacks, so this one's may not be real.", "In its magnetic order, a distortion shifts atoms by up to 0.01 Å, which is averaged out in the structure that is given."]}, "run_times": {"this_property": ["r²SCAN single point with band energies, 9 runs (12 atoms, 480 k-points, spin-polarised): from 30 s (bands at 275 k-points) to 82 s (bands at 633 k-points) on 16 vCPUs (Intel Xeon), summing to 9.2 min.", "BoltzTraP2, band interpolation and Boltzmann transport, 4 runs (12 atoms, 16 bands): from 4 s (99 irreducible k-points) to 20 s (1,899 irreducible k-points) on 4 vCPUs, summing to 35 s.", "Together these used 2.5 vCPU-hours."]}}